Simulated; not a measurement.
{"formula": "GdScCl6", "space_group": "C2", "property": "magnetic ordering temperature, exchange couplings and magnons", "method": {"name": "r²SCAN+rVV10 fit to collinear orders' energies, with a classical Monte Carlo", "program": "The DFT code and UppASD 6.0.2", "known_error": "Our tests had too few crystals with such spins to give its error."}, "notes": ["These values belong to the calculated collinear order, which may well not be the real one, and another order would have others.", "The couplings are from the energies of collinear orders, with the relaxed crystal held. 16 runs were made, in cells of up to 32 atoms. The k-meshes have 12 to 24 points.", "The remaining notes are on the crystal's structure and ground state.", "The gap of a halide in r²SCAN+rVV10 is typically 25 to 35% too narrow, by our tests.", "r²SCAN+rVV10 can choose the wrong magnetic order, or give one to a crystal that really has none."], "caution": "The crystal's structure or ground state is in some doubt; see the notes after the results.", "structure": {"cell": {"a": 6.66, "b": 11.52, "c": 6.281, "beta": 110.69}, "sites": [["Gd", "2a", 0, 0, 0], ["Sc", "2a", 0, 0.6677, 0], ["Cl", "4c", 0.2221, 0.8237, 0.2487], ["Cl", "4c", 0.2282, 0.6622, 0.7606], ["Cl", "4c", 0.2432, 0.5167, 0.2441]], "relaxed_in": "r²SCAN+rVV10", "starting_structure": "a calculated one from the Open Quantum Materials Database"}, "values": {"curie_temperature_K": null}, "ground_state": {"method": "r²SCAN+rVV10", "program": "dft", "energy_above_hull_meV_per_atom": 37, "magnetic_order": "ferromagnetic", "kind_of_order_is_decided_in_this_method": false}, "notes_on_the_results": {"notes": ["They are fitted to E = −Σ J e·e over pairs of unit vectors, so a positive J favours parallel spins. There are 5 couplings, out to 8.3 Å, which take in those of longer bonds. Of the couplings, 1 is too small to tell from none, and taken as none. The fit misses the energies by 0.00 meV per spin, where those energies span 0.03 meV per spin. The spins are Gd 7.0 μB, by the orders' net moments.", "No coupling reaches 0.01 meV, so its spins are as good as free, and there are no values.", "The remaining notes are on the crystal's structure and ground state.", "The magnetic order is undecided, since the lowest states are too close to rank with confidence.", "The gap depends on the order: in r²SCAN+rVV10 and on the same k-points, another state, with opposed spins and no net moment, has a gap that is 0.07 eV wider."]}, "run_times": {"this_property": ["r²SCAN+rVV10 single point, 14 runs (spin-polarised): from 7 s (16 atoms, 18 k-points) to 36 s (32 atoms, 12 k-points) on 16 vCPUs, summing to 4.2 min.", "r²SCAN+rVV10 single point, 2 runs (16 atoms, 18 k-points, spin-polarised): 25 to 32 s each on 4 vCPUs (Intel Xeon).", "Together these used 70 vCPU-minutes."]}}